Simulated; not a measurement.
{"formula": "CaTiSiO5", "space_group": "C2/c", "property": "the elastic constants, and the bulk, shear and Young's moduli", "method": {"name": "small strains, starting from the crystal as relaxed in LAK", "program": "VASP 6.6.1", "run_in": "LAK", "as_run": ["VASP strained the relaxed crystal, in LAK."], "in_general": "The cell is strained slightly along each independent direction, its atoms are relaxed, and the elastic constants are read from the stresses, in the ground state's own method and magnetic order. The moduli are Hill's means for a dense polycrystal at 0 K. They say how a perfect crystal gives at first, and nothing of when it yields or breaks. Our DFT code, VASP or ABINIT gives the forces and stresses, and our own scripts fit the constants to them. Outside our DFT code they also relax the atoms, and they correct VASP's stress for its cutoff."}, "notes": ["VASP strained the relaxed crystal, in LAK."], "caution": "Some of these results are doubtful; see the notes after them.", "values": {"bulk_modulus_in_GPa": null, "shear_modulus_in_GPa": null, "Young's_modulus_in_GPa": null}, "structure": {"cell": {"a": 6.608, "b": 8.74, "c": 7.064, "beta": 113.88}, "sites": [["Ca", "4e", 0, 0.3294, 0.25], ["Ti", "4a", 0, 0, 0], ["Si", "4e", 0, 0.6802, 0.25], ["O", "4e", 0, 0.0704, 0.25], ["O", "8f", 0.0999, 0.2135, 0.617], ["O", "8f", 0.1847, 0.4357, 0.9087]], "relaxed_in": "LAK", "starting_structure": "a calculated one from the Materials Project"}, "notes_on_the_results": {"notes": ["Stiffness: no reliable result. Two cells with opposite strains lie on average 0.06 meV per atom lower than they would if their stress were linear in the strain, so the stresses give no reliable elastic constants. That happens where the atoms are about to shift off their places, and any strain of that kind tips them.", "A linear fit to the stresses all the same gives, in GPa, C₁₁ = 206, C₁₂ = 80.9, C₁₃ = 66.2, C₂₂ = 335, C₂₃ = 92.2, C₃₃ = 258, C₄₄ = 56.6, C₅₅ = 106, C₆₆ = 74.2, C₁₅ = 46.3, C₂₅ = 8.5, C₃₅ = −17.7, C₄₆ = 24.3 (atoms relaxed under strains of about 1%, x along a and y in the plane of a and b). Hill's mean of those gives a bulk modulus of 137 GPa and a shear modulus of 77.3 GPa. These numbers may be far off, and don't count as results."]}, "run_times": {"this_calculation": ["The learned potential PET-OMat, finite-difference Hessian to precondition DFT's relaxation, 9 runs (16 atoms): 12 to 15 s each on 4 vCPUs (AMD EPYC), summing to 2.1 min.", "VASP, LAK relaxation in a fixed cell for the elastic constants, 9 runs (16 atoms, 96 k-points): from 3.5 min (3 steps) to 13 min (4 steps) on 16 vCPUs, summing to 55 min.", "Together these used 15 vCPU-hours."]}}